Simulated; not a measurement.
{"formula": "BaHfSi3O9", "space_group": "P-6c2", "property": "point defect", "of": {"defect": "N on O's site", "site": ["O", "6k", 0.4202, 0.2827, 0.25]}, "method": {"name": "DD-RSH-CAM supercell at one k-point, with the atoms held where r²SCAN left them after a search in PBEsol, and corrected for its size", "program": "VASP 6.6.1, with our DFT code for the band gap and the permittivities, and pydefect 0.10.1 for the correction", "known_error": "Four deep acceptors' levels were 0.4 to 1.2 eV deeper than measured."}, "notes": ["VASP then ran DD-RSH-CAM on three of the defect's structures and on the perfect cell, with the atoms held. Those are the states that were stable in r²SCAN or might become so, and the hybrid hasn't tested any other charge. The valence-band top is the perfect cell's highest level, moved by r²SCAN's step from its k-point to the true top, and the gap of 8.8 eV is DD-RSH-CAM's by our DFT code. These values leave out spin–orbit coupling, which hardly changes the ground state's gap. DD-RSH-CAM's share of exact exchange falls from 100% at short range to 36% at long range, which is the inverse of the crystal's electronic permittivity, and is half way between at 0.3 Å. Where a band edge is made of d levels whose shell isn't full, DD-RSH-CAM's gap can be far too wide: by 1 to 3 eV in the monoxides from MnO to NiO (Liu et al., 2020, J. Phys.: Condens. Matter 32, 015502). In our tests it is 0.7 eV too wide in TiO₂, whose shell is empty, and in LiCoO₂, whose cobalt has no moment, it is 6.5 eV where HSE06 gives 4.2.", "Only the nearest neighbours are listed, so longer bonds may be left out.", "The remaining notes are on the crystal's structure and ground state.", "The gap in r²SCAN is typically 20 to 30% too narrow, by our tests."], "caution": "Some of these results are doubtful; see the notes after them.", "values": {"host_band_gap_eV": 8.83, "stable_charges": null, "transition_levels": [{"charges": "+1/0", "above_valence_band_eV": null, "below_conduction_band_eV": null}, {"charges": "0/-1", "above_valence_band_eV": 4.4, "below_conduction_band_eV": 4.43}]}, "structure": {"cell": {"a": 6.772, "c": 10.021}, "sites": [["Ba", "2a", 0, 0, 0], ["Hf", "2c", "1/3", "2/3", 0], ["Si", "6k", 0.4443, 0.0529, 0.25], ["O", "6k", 0.4202, 0.2827, 0.25], ["O", "12l", 0.0869, 0.4081, 0.1165]], "relaxed_in": "r²SCAN", "starting_structure": "a calculated one from the Materials Project"}, "ground_state": {"method": "r²SCAN", "program": "our DFT code", "energy_above_hull_meV_per_atom": 0, "magnetic_order": "none"}, "notes_on_the_results": {"notes": ["Charges from +1 to −1 were calculated, in a supercell of 84 atoms whose images lie 10.0 Å apart. There, at one mean-value k-point, away from Γ, VASP relaxed ten defect structures with PBEsol, and then, with r²SCAN, the best at each charge that the defect held. A relaxation stops, often at its first step in the second functional, once it is predicted to gain under 4 meV more in the first or 8 meV in the second, and that gain is counted. One that runs out of steps may have up to 50 meV left. The size correction (after Kumagai and Oba) uses a static permittivity of 8.5 to 8.9 by axis. Of two sites it is on the one that is lowest at a charge of −1, by 0.59 eV in PBEsol. Its other charges were started only there, and on another site its levels may differ.", "The study in r²SCAN has these doubts. At a charge of +1, but for the move of the valence-band top to HSE06's, holes are bound hardly more deeply than in the perfect crystal, if at all, and may lie on the host. So that charge isn't counted. Whether a charge more positive than 0 is stable isn't known, since that turns on an energy that this method can't give. The hybrid ran only on its structures, so a level beside a charge of +1 isn't settled here either.", "As the Fermi level rises through the gap, the defect's charge seems to go from +1 to 0, then −1. (+1/0) isn't settled, and came out 0.47 eV above the valence-band top and 8.36 eV below the conduction-band bottom. (0/−1) lies 4.40 eV above the valence-band top and 4.43 eV below the conduction-band bottom.", "Counting from the valence-band top, the study from r²SCAN's energies, in HSE06's gap of 6.5 eV, has (+1/0) at 0.25 eV; (0/−1) at 2.57 eV. That puts (+1/0) 6.23 eV and (0/−1) 3.90 eV below HSE06's conduction-band bottom. Not all of that study's levels are settled.", "At a charge of −1, it has 2 Si at 1.66 Å, where O had 2 Si at 1.64 Å. At a charge of 0, with one unpaired electron and 82% of the atoms' spin on one N, it has 2 Si at 1.73 Å, where O had 2 Si at 1.64 Å. At a charge of +1, it has 2 Si at 1.73 Å, where O had 2 Si at 1.64 Å.", "At a charge of +1, DD-RSH-CAM leaves a force of 3.3 eV/Å, net of any in the perfect cell, on an atom, so that state might gain up to some tenths of an eV by relaxing."]}, "run_times": {"this_property": ["Our DFT code, r²SCAN DFPT permittivity and Born charges with their ground state (28 atoms, 48 k-points, further k-points of its own for the field's response): 22 s on 16 vCPUs (AMD EPYC).", "Our DFT code, RPA@r²SCAN dielectric matrix at one q-point with its ground state (28 atoms, 4 k-points, 1,660 empty bands, 150 eV screening cutoff): 65 s on 16 vCPUs (AMD EPYC).", "Our DFT code, DD-RSH-CAM single point (28 atoms, 18 k-points): 81 s on 16 vCPUs (AMD EPYC).", "Our DFT code, DD-RSH-CAM's screened stand-in single point with band energies (28 atoms, 18 k-points, bands at 1 k-point): 77 s on 16 vCPUs (AMD EPYC).", "Our DFT code, r²SCAN single point (28 atoms, 48 k-points): 12 s on 4 vCPUs (AMD EPYC 9R45).", "Our DFT code, HSE06 single point with band energies (28 atoms, 18 k-points, bands at 1 k-point): 69 s on 16 vCPUs (AMD EPYC).", "Our DFT code, r²SCAN single point with band energies (28 atoms, 75 k-points, bands at 4 k-points): 25 s on 4 vCPUs (AMD EPYC).", "Our DFT code, r²SCAN DFPT Γ-point phonons, permittivity and Born charges with their ground state (28 atoms, 48 k-points, further k-points of its own for the field's response): 93 s on 16 vCPUs (AMD EPYC).", "pydefect, finite-size charge corrections, 11 runs: 2 s each on 4 vCPUs (AMD EPYC), summing to 22 s.", "Its runs, timed or not, include those on the perfect crystal, and the semilocal search for the defect's structures."]}}